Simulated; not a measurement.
{"formula": "ScAg4", "space_group": "I4/m", "property": "phonon-limited electrical resistivity", "method": {"name": "Harmonic phonons and their coupling to the electrons by linear response in r²SCAN, without spin–orbit coupling, and then the Boltzmann equation, whose result our own script scales to the converged plasma energy", "program": "dft", "known_error": "In our tests it gave 0.35 to 1.6 times the measured resistivities of 37 compounds, and typically 0.85 times."}, "notes": ["The mesh of phonons stands for a supercell 12 Å wide. The electrons' smearing of 0.4 eV, with which the phonons were calculated, can hide a weak charge-density wave. For the sums over the Fermi surface, the phonons and their coupling were interpolated onto a much denser mesh.", "The resistivity that is given without an axis is the inverse of the conductivity's mean over directions, the mean free path is a mean too, and the plasma energy a root mean square.", "In our tests on 20 superconductors, λ in r²SCAN was typically 1.5 times the value inferred from experiment."], "caution": "Some of these results are doubtful; see the notes after them.", "values": {"resistivity_300K_microohm_cm": 9.8, "resistivity_by_axis_300K_microohm_cm": {"a": 10, "c": 9.5}, "resistivity_rise_300K_percent_per_K": 0.36, "resistivity_77K_microohm_cm": 1.7, "resistivity_of_8nm_wire_along_best_of_three_axes_300K_microohm_cm": 24, "current_weighted_mean_free_path_300K_nm": 18, "drude_lifetime_300K_fs": 25, "electronic_thermal_conductivity_by_wiedemann_franz_300K_W_per_m_K": 75, "plasma_energy_eV": 4.4, "plasma_energy_by_axis_eV": {"a": 4.4, "c": 4.5}, "root_mean_square_fermi_speed_1e6_m_per_s": 0.59, "states_of_both_spins_at_fermi_level_per_eV_per_atom": 0.38, "electron_phonon_coupling_lambda": 0.16, "transport_electron_phonon_coupling": 0.17, "phonon_energy_below_which_half_of_the_transport_coupling_lies_meV": 13, "phonon_energy_below_which_half_of_the_resistivity_at_77K_lies_meV": 12}, "structure": {"cell": {"a": 6.604, "c": 4.069}, "sites": [["Sc", "2a", 0, 0, 0], ["Ag", "8h", 0.1997, 0.4003, 0]], "relaxed_in": "r²SCAN", "starting_structure": "a measured one from the Crystallography Open Database"}, "ground_state": {"method": "r²SCAN", "program": "dft", "energy_above_hull_meV_per_atom": 0, "magnetic_order": "none"}, "notes_on_the_results": {"notes": ["In μΩ cm, the resistivity is 1207 times the transport coupling, λ_tr, over the square of the plasma energy in eV, times 0.96 for how fully 300 K excites the phonons, and times 0.98 for the rest: the current favours the states that scatter least, and the bands change within kT of the Fermi level. The rise with temperature and the value at 77 K are by Ziman's formula, which at 77 K lay 10 to 80% above the full Boltzmann equation in our tests.", "The wire is a square one along c, the best of three directions at right angles, whose walls scatter every electron diffusely. Wires in other directions may differ: in our two tests on cubic metals, they gave up to 7% more in NiAl, and about twice as much in ReO₃.", "The mean free path isn't scaled to the converged plasma energy, and its convergence with the mesh for the Fermi surface wasn't checked. With an eighth of the points on the mesh for the Fermi surface, the resistivity comes out 1% lower, and the wire's differs by 2%. The full mesh's density of states is within 3% of the converged one. The phonons' own mesh wasn't refined. The phonons were calculated directly at none of the wavevectors that would double the primitive cell, so an instability there could be missed."]}, "run_times": {"this_property": ["r²SCAN single point, 2 runs (5 atoms): 6 s (96 k-points) and 14 s (1,215 k-points) on 4 vCPUs (AMD EPYC).", "r²SCAN relaxation (5 atoms, 500 k-points, 3 steps): 11 s on 4 vCPUs (AMD EPYC).", "r²SCAN DFPT electron–phonon coupling with its ground state, Boltzmann resistivity and Eliashberg equations (5 atoms, 9×9×9 k-mesh, 3×3×3 q-mesh, 20×20×20 fine k- and q-mesh): 64 min on 60 vCPUs (Intel Xeon).", "Together these used 64 vCPU-hours."]}}